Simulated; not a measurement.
{"formula": "C26H20B2F8N8Pd", "space_group": "P-1", "property": "effective masses", "method": {"name": "r²SCAN+rVV10 without spin–orbit coupling or phonons, as the bare bands' conductivity masses, averaged over each edge's carriers at 300 K", "program": "The DFT code and BoltzTraP2 26.3.1", "known_error": "We have no test on crystals of molecules or on bands as narrow as its electrons', whose masses depend strongly on the functional, and whose real carriers often hop as small polarons."}, "notes": ["A carrier's mass is the harmonic mean over directions.", "The distance to the next band is the least at one k-point, among the states within 0.1 eV of the edge.", "Values are capped at 50 mₑ. A heavier mass is only rough, and the interpolation's noise can make it far too light.", "Coordinates of k are in the reciprocal axes of the conventional cell.", "The remaining notes are on the crystal's structure and ground state.", "In a crystal of molecules, the gap in r²SCAN+rVV10 was typically 35 to 45% narrower than by G₀W₀ in our tests."], "structure": {"cell": {"a": 7.621, "b": 9.403, "c": 9.839, "alpha": 88.3, "beta": 68.05, "gamma": 74.8}, "sites": [["Pd", "1a", 0, 0, 0], ["B", "2i", 0.322, 0.7385, 0.2109], ["C", "2i", 0.0295, 0.6836, 0.689], ["C", "2i", 0.0351, 0.8043, 0.7635], ["C", "2i", 0.0622, 0.4183, 0.2303], ["C", "2i", 0.1189, 0.9211, 0.6947], ["C", "2i", 0.132, 0.2744, 0.0102], ["C", "2i", 0.1466, 0.3953, 0.0783], ["C", "2i", 0.2035, 0.9582, 0.5537], ["C", "2i", 0.335, 0.1741, 0.458], ["C", "2i", 0.3415, 0.3131, 0.4972], ["C", "2i", 0.4125, 0.1184, 0.3121], ["C", "2i", 0.4254, 0.3979, 0.3864], ["C", "2i", 0.497, 0.2047, 0.203], ["C", "2i", 0.5029, 0.3445, 0.2396], ["N", "2i", 0.0412, 0.1772, 0.0874], ["N", "2i", 0.1168, 0.0286, 0.7854], ["N", "2i", 0.1939, 0.1281, 0.7113], ["N", "2i", 0.2472, 0.086, 0.5698], ["H", "2i", 0.0724, 0.5129, 0.2843], ["H", "2i", 0.0932, 0.673, 0.5699], ["H", "2i", 0.1945, 0.2542, 0.892], ["H", "2i", 0.2258, 0.4689, 0.0121], ["H", "2i", 0.2311, 0.9053, 0.4494], ["H", "2i", 0.2843, 0.3526, 0.6116], ["H", "2i", 0.408, 0.0103, 0.2815], ["H", "2i", 0.4289, 0.5076, 0.4136], ["H", "2i", 0.4361, 0.5874, 0.8461], ["H", "2i", 0.4434, 0.8371, 0.9113], ["F", "2i", 0.1616, 0.7384, 0.3436], ["F", "2i", 0.3224, 0.6466, 0.1028], ["F", "2i", 0.302, 0.8839, 0.1677], ["F", "2i", 0.4961, 0.6908, 0.2371]], "relaxed_in": "r²SCAN+rVV10", "starting_structure": "a measured one from the Crystallography Open Database"}, "values": {"electron_mass_mₑ": 12, "electron_masses_by_direction_mₑ": {"at 9° from [10−1]": 4.8, "at 15° from the normal to the ac plane": 25, "at 20° from [101]": "over 50"}, "electron_density_of_states_mass_mₑ": 12, "effective_density_of_conduction_states_at_300_K_per_cm3": 1.1e+21, "conduction_bottom_at": "zone-boundary point k = (0, 0.5, 0)", "distance_to_the_next_conduction_band_eV": 0.0, "hole_mass_mₑ": 2.3, "hole_masses_by_direction_mₑ": {"at 13° from [01−1]": 1.0, "at 10° from [111]": 3.7, "at 29° from the normal to the bc plane": 17}, "hole_density_of_states_mass_mₑ": 3.3, "effective_density_of_valence_states_at_300_K_per_cm3": 1.5e+20, "valence_top_at": "zone-boundary point k = (0.5, 0.5, 0)", "distance_to_the_next_valence_band_eV": 0.13}, "ground_state": {"method": "r²SCAN+rVV10", "program": "dft", "energy_above_hull_meV_per_atom": 237, "magnetic_order": "none"}, "notes_on_the_results": {"notes": ["Electrons, whose edge lies at the zone-boundary point k = (0, 0.5, 0): 4.80 mₑ at 9° from [10−1], 25.4 at 15° from the normal to the ac plane and 110 at 20° from [101], with a harmonic mean of 11.7. Their density-of-states mass, with all bands and valleys, is 12.2 mₑ. At the edge's own wavevector, the next band lies 0.07 eV higher. Among the states within 0.1 eV of the edge, that vertical distance falls to zero."]}, "run_times": {"this_property": ["r²SCAN+rVV10 single point with band energies, 6 runs (65 atoms, 18 k-points): from 15 s (bands at 1 k-point) to 2.2 min (bands at 320 k-points) on 16 vCPUs (Intel Xeon), summing to 7.8 min.", "BoltzTraP2, band interpolation and Boltzmann transport (65 atoms, 7 bands, 574 irreducible k-points): 5 s on 4 vCPUs (Intel Xeon).", "Together these used 2.1 vCPU-hours."]}}